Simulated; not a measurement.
{"formula": "CdS", "space_group": "F-43m", "property": "the elastic constants, and the bulk, shear and Young's moduli", "method": {"name": "small strains, starting from the crystal as relaxed in revTPSS", "program": "VASP 6.6.1", "run_in": "revTPSS", "as_run": ["VASP strained the relaxed crystal, in revTPSS."], "in_general": "The cell is strained slightly along each independent direction, its atoms are relaxed, and the elastic constants are read from the stresses, in the ground state's own method and magnetic order. The moduli are Hill's means for a dense polycrystal at 0 K. They say how a perfect crystal gives at first, and nothing of when it yields or breaks. Our DFT code, VASP or ABINIT gives the forces and stresses, and our own scripts fit the constants to them. Outside our DFT code they also relax the atoms, and they correct VASP's stress for its cutoff."}, "notes": ["VASP strained the relaxed crystal, in revTPSS."], "values": {"bulk_modulus_in_GPa": 55, "shear_modulus_in_GPa": 15, "Young's_modulus_in_GPa": 42}, "structure": {"cell": {"a": 5.898}, "sites": [["Cd", "4a", 0, 0, 0], ["S", "4c", 0.25, 0.25, 0.25]], "relaxed_in": "revTPSS", "starting_structure": "a measured one from the Crystallography Open Database"}, "notes_on_the_results": {"notes": ["Elastic constants in GPa (atoms relaxed under strains of about 1%): C₁₁ = 66.6, C₁₂ = 49.9, C₄₄ = 23.2.", "A polycrystal, by Hill's mean: bulk modulus 55.4 GPa, shear modulus 15.4 GPa, Young's modulus 42.3 GPa, Poisson's ratio 0.37."]}, "run_times": {"this_calculation": ["The learned potential PET-OMat, finite-difference Hessian to precondition DFT's relaxation, 2 runs (2 atoms): 10 s each on 4 vCPUs (Intel Xeon).", "VASP, revTPSS relaxation in a fixed cell for the elastic constants, 2 runs (2 atoms, 7×7×7 k-mesh, 3 steps): 65 to 81 s each on 4 vCPUs (Intel Xeon).", "Together these used 11 vCPU-minutes."]}}